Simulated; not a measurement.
{"material": "amorphous Al₅₄Hf₄₁Ta₅ oxide", "nominal_atomic_percent": {"Al": 19.6, "Hf": 14.88, "O": 63.7, "Ta": 1.81}, "how_its_cells_were_made": "The learned potential PET-MAD-S 1.6 cooled 6 melts of about 101 atoms (starting temperature 4100 to 4300 K) at 91 to 95 K/ps, with its pressure corrected to DFT's, to 45% of their starting temperature, and then to 300 K in a few ps. VASP, in r²SCAN+rVV10 without spin, then relaxed each glass's atoms and volume at 0 K. Springs kept the hot anions from pairing. So fast a quench leaves more disorder than a real glass has, and the composition may really crystallise or unmix.", "cell": "Number 6 of 6. One cell's values scatter about the glass's.", "atoms_in_the_cell": {"Al": 20, "Hf": 15, "O": 65, "Ta": 2}, "structure": {"method": "A learned potential's quench, last relaxed in r²SCAN+rVV10 by our DFT code.", "cubic_cell_side_angstrom": 10.693, "positions_angstrom": {"Al": [[8.47, 5.26, 10.16], [5.76, 5.3, 1.56], [9.76, 10.23, 5.0], [10.44, 0.94, 10.33], [2.25, 0.3, 5.18], [2.95, 2.14, 3.52], [9.12, 6.95, 7.76], [7.96, 8.77, 2.78], [0.76, 5.52, 9.63], [6.85, 2.57, 8.62], [8.45, 9.91, 10.44], [7.93, 1.74, 6.22], [4.08, 2.02, 8.47], [9.76, 3.4, 8.08], [4.19, 7.09, 10.47], [4.49, 8.78, 6.18], [7.2, 7.53, 10.6], [1.83, 3.74, 7.29], [8.49, 3.7, 3.96], [0.16, 2.4, 5.16]], "Hf": [[0.01, 3.99, 1.81], [6.81, 6.24, 5.05], [4.9, 9.76, 9.61], [1.1, 8.88, 9.7], [7.72, 2.42, 0.83], [2.43, 10.51, 1.56], [3.91, 5.71, 7.57], [1.92, 2.5, 10.33], [9.98, 6.71, 4.56], [1.65, 7.33, 1.95], [2.28, 5.05, 4.27], [6.23, 0.34, 3.77], [4.86, 1.89, 1.1], [5.07, 3.35, 5.48], [4.7, 7.66, 3.05]], "O": [[8.17, 8.64, 0.98], [3.93, 2.67, 10.13], [6.24, 1.71, 10.14], [2.07, 0.45, 3.41], [9.9, 5.07, 8.74], [5.29, 3.01, 7.64], [0.24, 2.13, 1.0], [10.64, 8.72, 5.44], [4.56, 1.17, 3.16], [6.18, 9.14, 2.93], [7.05, 0.99, 7.74], [4.23, 0.0, 0.58], [3.25, 8.49, 9.84], [2.88, 9.4, 5.56], [8.77, 3.19, 2.32], [3.24, 7.43, 6.91], [7.82, 3.64, 9.81], [1.97, 5.19, 8.31], [0.06, 7.59, 2.98], [1.07, 6.29, 5.55], [1.03, 9.15, 1.08], [3.23, 8.74, 2.15], [1.54, 0.4, 10.34], [4.63, 5.89, 9.32], [8.78, 0.83, 0.28], [5.24, 7.61, 5.04], [9.81, 4.87, 3.82], [5.41, 8.72, 7.73], [3.89, 3.79, 3.82], [1.44, 5.29, 2.45], [1.28, 3.09, 3.95], [6.01, 6.12, 3.1], [5.43, 5.28, 6.29], [2.98, 6.8, 3.72], [8.53, 0.07, 6.13], [2.39, 2.44, 8.24], [6.74, 1.11, 1.98], [10.54, 2.25, 9.14], [5.86, 9.99, 5.67], [9.72, 5.2, 0.66], [2.83, 2.11, 1.62], [8.67, 10.15, 3.6], [9.11, 2.38, 4.94], [3.07, 4.31, 6.19], [8.2, 3.07, 7.38], [0.25, 3.38, 6.66], [10.02, 9.89, 9.67], [8.23, 6.86, 9.31], [7.08, 5.89, 0.56], [1.59, 9.52, 7.82], [5.94, 3.58, 1.48], [0.47, 0.67, 5.4], [7.09, 9.63, 9.37], [3.27, 1.74, 5.36], [6.46, 1.86, 5.16], [5.58, 8.1, 0.08], [1.32, 4.29, 0.06], [8.15, 7.43, 3.92], [4.21, 6.27, 1.34], [1.2, 6.96, 10.55], [4.26, 0.34, 8.31], [6.96, 4.26, 4.59], [8.28, 8.44, 7.21], [8.65, 6.17, 6.19], [0.19, 7.46, 8.02]], "Ta": [[1.41, 8.15, 6.59], [7.06, 9.81, 7.28]]}}, "density": {"method": "The volume that VASP's r²SCAN+rVV10 gave after the learned potential's quench.", "known_error": "It was 4% from the measured density (root mean square) in 45 oxide glasses and dense films.", "g_per_cm3": 6.27}, "thermal_conductivity": {"method": "Calculated by the harmonic theory of Allen and Feldman, in r²SCAN+rVV10 without spin, by our plane-wave PAW DFT code. That relaxed the cell's atoms again at its volume, to 0.003 eV/Å, and found its force constants by perturbation theory, at 500 eV and Γ. They were interpolated to 4×4×4 wavevectors, with the long-ranged forces of the Born charges. A mode's diffusivity sums its couplings to the others by the heat flux, and we gave that sum's delta function a Gaussian's standard deviation of 1.3 meV, which is four spacings of the lower half of the modes. The modes have Bose–Einstein statistics, and the structure is frozen at every temperature. Anharmonicity, the long free paths of sound waves, any electrons' heat and a film's interfaces are left out.", "known_error": "It usually reads low, and it failed its check on films. For about 55 bulk oxide glasses at room temperature, it gave a median 0.8 of the measured value, and 0.65 to 1.1 for eight in ten. About a quarter of those were measured as diffusivities, which we multiplied by our own heat capacities. For 19 oxide and nitride films the median was 0.8 too, but that range was 0.5 to 1.6, and it predicted the changes between one laboratory's films no better than assuming none. In–Zn and In–Ga–Zn oxides read 0.45 to 0.75, and no oxide of Hf or Zr could be checked. Other temperatures are nearly unchecked, and the cold values can be much lower still, as Si₃N₄'s was at 100 K.", "at_300_k_w_per_m_k": 0.846, "along_x_y_and_z_at_300_k_w_per_m_k": [0.87, 0.877, 0.791], "by_temperature_w_per_m_k": {"100 K": 0.352, "150 K": 0.522, "200 K": 0.66, "250 K": 0.766, "300 K": 0.846, "400 K": 0.951, "500 K": 1.01, "600 K": 1.05}}, "dielectric_response": {"method": "Perturbation theory in r²SCAN+rVV10 by our DFT code, on a shifted 2×2×2 mesh, with the ions' part from the harmonic modes at Γ. One soft mode can dominate that part in a cell.", "known_error": "These weren't themselves checked against measurements. In 356 oxide cells both constants were a median 2% above those of a method in VASP, whose static constant erred by about 25% against measured oxides. That one was 1.6 to 1.8 times too high for five of nine films with much La or Zr, and only 0.4 to 0.6 of the four highest measured constants, those of Nb₂O₅, SrTa₂O₆, LaLuO₃ and a bismuth borate.", "electronic_dielectric_constant": 3.51, "static_dielectric_constant": 17.4, "mean_born_charges_e": {"Al": 2.93, "Hf": 4.7, "O": -2.15, "Ta": 5.35}}, "run_times": ["r²SCAN+rVV10 relaxation, perturbation theory with a field and Allen–Feldman sums in our DFT code (102 atoms): 621 s on 16 vCPUs (AMD EPYC)."]}